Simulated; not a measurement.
{"property": "energy of a planar fault", "host": "Rh", "host_structure": "fcc", "fault": "coherent twin boundary on (1 1 1)", "condition": "−2% of biaxial strain", "series": ["The coherent twin boundary on (1 1 1) in fcc Rh, by biaxial strain"], "definition": "The energy is the excess over the perfect crystal, for each unit of the fault's area. The strain lies in the fault's plane, and the crystal is free along the normal.", "method": "r²SCAN, with plane waves and PAW, in a periodic cell of 16 atoms with no vacuum, and two boundaries in its 36 Å. The stacking defines the structure, so none was searched for. The atoms and the cell relaxed along the normal, keeping the threefold symmetry. The plane waves faded out smoothly about a cutoff of 450 eV, with Gaussian smearing of 0.2 eV, and energies are taken to zero width. It was relaxed on 23×23×2 k-points, and its energy is on 42×42×3. The DFT code's search for lower electronic states ran on each final structure, and included magnetic ones. PBEsol, RPBE and LDA repeated it as single points on r²SCAN's structures, at 360, 360 and 360 eV. The structures were scaled by 0.995 for PBEsol, 1.014 for RPBE and 0.988 for LDA, which brings the pure host to that functional's own volume. There is no spin–orbit coupling, and no vibration or temperature. Neighbours are listed out to 3.28 Å, or to 1.22 times the nearest one's distance if that is more.", "known_errors": "Against measured intrinsic faults in eight fcc metals, three of them from compilations, the median error was 7% (11 mJ/m²) in r²SCAN, 9% in PBEsol and 21% in RPBE. Other stackings weren't checked, nor any hcp metal but Co. Cells half as long again moved 14 faults' energies by 1.2 mJ/m² (0.5%) on average, and at most by 9 (2.5%). A metal's expansion is an estimate, corrected by the finer mesh's stress and a guessed stiffness, and can differ by 0.05 Å from its relaxed structure's. The effect of strain or of carriers hasn't been checked against measurements.", "fault_energy_mJ_per_m2": {"r2SCAN": 124, "PBEsol": 116, "RPBE": 100.0, "LDA": 121}, "agreement": "The methods agree on the sign. They span 24, or 21% of their mean size.", "at_the_fault_r2SCAN": {"energy_for_each_cell_of_the_plane_meV": 46.7, "area_of_that_cell_ang2": 6.01, "on_the_coarser_mesh_mJ_per_m2": 121, "expansion_along_the_normal_ang": 0.01, "layers_by_cubic_or_hexagonal_stacking": "cccchccccccchccc", "nearest_inequivalent_atoms": [{"element": "Rh", "height_ang": -4.44, "stacking": "cubic", "neighbours_ang": "6 Rh at 2.634, 3 Rh at 2.685, 3 Rh at 2.691", "bader_charge_e": 0.0}, {"element": "Rh", "height_ang": -2.23, "stacking": "cubic", "neighbours_ang": "6 Rh at 2.634, 3 Rh at 2.685, 3 Rh at 2.700", "bader_charge_e": 0.0}, {"element": "Rh", "height_ang": 0.0, "stacking": "hexagonal", "neighbours_ang": "6 Rh at 2.634, 6 Rh at 2.700", "bader_charge_e": -0.01}]}, "perfect_crystal_r2SCAN": {"space_group": "Fm-3m (225)", "unstrained_cell_to_which_the_indices_refer": {"a_ang": 3.801, "b_ang": 3.801, "c_ang": 3.801, "alpha": 90.0, "beta": 90.0, "gamma": 90.0}, "bulk_modulus_at_fixed_shape_and_sites_GPa": 281, "stress_xx_yy_zz_GPa_tension_positive": [-13.8, -13.8, 0.0], "atoms": [{"element": "Rh", "neighbours_ang": "6 Rh at 2.634, 6 Rh at 2.691", "bader_charge_e": 0.0}]}, "structure_r2SCAN": {"space_group": "P6_3/mmc (194)", "cell_ang": [[2.634, 0.0, 0.0], [1.317, 2.281, 0.0], [0.0, 0.0, 35.533]], "atoms_ang": ["Rh 0.000 0.000 -0.010", "Rh 2.634 1.521 2.210", "Rh 1.317 0.760 4.431", "Rh 0.000 0.000 6.643", "Rh 2.634 1.521 8.873", "Rh 0.000 0.000 11.104", "Rh 1.317 0.760 13.316", "Rh 2.634 1.521 15.537", "Rh 0.000 0.000 17.757", "Rh 1.317 0.760 19.977", "Rh 2.634 1.521 22.197", "Rh 0.000 0.000 24.410", "Rh 1.317 0.760 26.640", "Rh 0.000 0.000 28.870", "Rh 2.634 1.521 31.083", "Rh 1.317 0.760 33.303"]}, "run_times": ["r²SCAN relaxation of the perfect crystal, in the DFT code (1 atoms): 13 s on 8 vCPUs (AMD EPYC).", "r²SCAN relaxation of a fault, with single points of it and of the perfect crystal, in the DFT code (16 atoms): 359 s on 16 vCPUs (AMD EPYC).", "PBEsol search for the perfect crystal's volume, in the DFT code (1 atoms): 7 s on 8 vCPUs (AMD EPYC).", "PBEsol single points on r²SCAN's structures, in the DFT code (16 atoms): 125 s on 16 vCPUs (AMD EPYC).", "RPBE search for the perfect crystal's volume, in the DFT code (1 atoms): 8 s on 8 vCPUs (AMD EPYC).", "RPBE single points on r²SCAN's structures, in the DFT code (16 atoms): 139 s on 16 vCPUs (AMD EPYC).", "LDA search for the perfect crystal's volume, in the DFT code (1 atoms): 5 s on 8 vCPUs (AMD EPYC).", "LDA single points on r²SCAN's structures, in the DFT code (16 atoms): 120 s on 16 vCPUs (AMD EPYC)."]}